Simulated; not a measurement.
{"formula": "LiVO2(TeO3)", "space_group": "P2_12_12_1", "property": "point defect", "of": {"defect": "V on Te's site"}, "method": {"name": "HSE06 supercell at one k-point, with the atoms held where r²SCAN left them after a search in PBEsol, and corrected for its size", "program": "VASP 6.6.1, with our DFT code for the band gap and the permittivities, and pydefect 0.10.1 for the correction"}, "notes": ["Charges from +1 to −1 were calculated, in a supercell of 64 atoms whose images lie 9.8 Å apart. There, at one mean-value k-point, away from Γ, VASP relaxed 13 defect structures with PBEsol, and then, with r²SCAN, the best at each charge that the defect held. A relaxation stops, often at its first step in the second functional, once it is predicted to gain under 4 meV more in the first or 8 meV in the second, and that gain is counted. One that runs out of steps may have up to 50 meV left. The size correction (after Kumagai and Oba) uses a static permittivity of 11 to 21 by axis.", "Where V has a partly filled d or f shell, its levels are less sure, since its structures and spins come from semilocal functionals, and a hybrid too can misplace such a shell.", "Only the nearest neighbours are listed, so longer bonds may be left out.", "In such a compound of V, HSE06's gap may be too wide as well as too narrow, and the levels' depths err with it.", "The remaining notes are on the crystal's structure and ground state.", "In a chromate or an alkali metal's vanadate, the gap in r²SCAN can be too wide, as four were by 15 to 23% in our tests."], "caution": "Some of these results are doubtful; see the notes after them.", "structure": {"cell": {"a": 5.132, "b": 8.331, "c": 9.577}, "sites": [["Li", "4a", 0.037, 0.1195, 0.0262], ["V", "4a", 0.0419, 0.4767, 0.1482], ["Te", "4a", 0.037, 0.1845, 0.6466], ["O", "4a", 0.1589, 0.508, 0.3094], ["O", "4a", 0.1647, 0.0238, 0.5312], ["O", "4a", 0.1843, 0.6758, 0.0811], ["O", "4a", 0.2156, 0.1006, 0.8077], ["O", "4a", 0.2124, 0.3244, 0.0897]], "relaxed_in": "r²SCAN", "starting_structure": "a calculated one from the Materials Project"}, "values": {"host_band_gap_eV": 4.02, "stable_charges": [1, -1], "further_charges_may_be_stable": true, "transition_levels": [{"charges": "+1/-1", "above_valence_band_eV": 2.33, "below_conduction_band_eV": 1.69}]}, "ground_state": {"method": "r²SCAN", "program": "our DFT code", "energy_above_hull_meV_per_atom": 0, "magnetic_order": "none"}, "notes_on_the_results": {"notes": ["VASP then ran HSE06 on three of the defect's structures and on the perfect cell, with the atoms held. Those are the states that were stable in r²SCAN or might become so, with any other spin that lay lowest in PBEsol but that neither of the two could hold, and the hybrid hasn't tested any other charge. The valence-band top is the perfect cell's highest level, moved by r²SCAN's step from its k-point to the true top, and the gap of 4.0 eV is HSE06's by our DFT code. These values leave out spin–orbit coupling, which hardly changes the ground state's gap.", "As the Fermi level rises through the gap, the defect's charge goes from +1 to −1. (+1/−1) lies 2.33 eV above the valence-band top and 1.69 eV below the conduction-band bottom. It takes more than one electron at once, but there the charge 0 lies 0.04 eV higher, so near that a negative U isn't shown.", "Counting from the valence-band top, the study from r²SCAN's energies, in the same gap, has (+1/0) at 2.46 eV; (0/−1) at 2.76 eV.", "At a charge of +1, it has 4 O at 1.67 to 1.83 Å, where Te had 3 O at 1.86 to 1.95 Å, and lies 0.3 Å off the site, and one O atom has moved 1.0 Å towards the defect's site. At a charge of −1, with two unpaired electrons and 86% of the atoms' spin on two V, it has 5 O at 1.76 to 2.13 Å, where Te had 3 O at 1.86 to 1.95 Å, and lies 0.3 Å off the site, and one O atom has moved 0.8 Å towards the defect's site.", "At a charge of −1, HSE06 leaves a force of 1.9 eV/Å, net of any in the perfect cell, on an atom, so that state might gain up to some tenths of an eV by relaxing.", "The remaining notes are on the crystal's structure and ground state.", "Learned potentials relaxed some other structures of this formula and put them higher, and DFT didn't calculate them, so one may still be lower."], "on_the_method": {"known_error": "This sort of defect wasn't checked systematically, but donors' levels deeper than 0.1 eV were 0.3 eV from measured ones on average, and anion vacancies' 0.5 eV."}}, "run_times": {"this_property": ["Our DFT code, r²SCAN single point (32 atoms, 24 k-points): 14 s on 4 vCPUs (Intel Xeon).", "Our DFT code, HSE06 single point (32 atoms, 45 k-points): 3.2 min on 16 vCPUs (Intel Xeon).", "Our DFT code, r²SCAN single point with band energies (32 atoms, 54 k-points, bands at 4 k-points): 7 s on 16 vCPUs (AMD EPYC).", "Our DFT code, r²SCAN DFPT Γ-point phonons, permittivity and Born charges with their ground state (32 atoms, 24 k-points, further k-points of its own for the field's response): 2.3 min on 16 vCPUs (Intel Xeon).", "pydefect, finite-size charge corrections, 13 runs: 2 to 4 s each on 4 vCPUs (AMD EPYC), summing to 37 s.", "Its runs, timed or not, include those on the perfect crystal, and the semilocal search for the defect's structures."]}}